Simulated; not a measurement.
{"formula": "MgZr5Co6", "space_group": "Immm", "property": "relaxed structure and formation energy", "method": {"name": "r²SCAN", "program": "dft", "known_error": "On magnetic metals in our tests, it missed measured formation enthalpies by 0.08 eV per atom and volumes by 2% on average. Its competing phases and elements may have used any of our builds. Put on one zero, their energies agreed within 0.13 meV per atom in nine of ten, but about one magnetic run in fifty ended in another state."}, "notes": ["A learned potential took the relaxation's first steps, and DFT finished it. No distortion of lower symmetry was looked for, except any that an order of spins or orbitals brings, so the crystal may be unstable against one.", "The hull is built from a list of measured and predicted phases of these elements, in the same method. Most of those were relaxed by a learned potential and then loosely by DFT, which in a few left the potential's cell as it was.", "In our tests the cohesive energies of 22 transition metals missed by 0.4 eV per atom on average, and a compound carries its elements' errors in proportion.", "The states at the Fermi level are averaged over about 0.1 eV.", "A label such as Zr1 counts that element's sites, in the structure's order.", "The formation energy is relative to hcp Mg, ω-Zr (lower in r²SCAN than its usual form) and ferromagnetic fcc Co (lower in r²SCAN than its usual form).", "Our list of phases has no other structure of this formula, so none was compared.", "r²SCAN puts the magnetic metals Cr, Fe and Co too low in energy beside many of their compounds, so one that has been made can seem unstable, most of all where that element is among its competing phases. In our tests, the formation energies of CoSb, Co₂P, Zr₂Co, HfCo₂, FeGe, FeSi and Cr₃Si lay about 0.1 to 0.2 eV per atom above measured ones, but those of Pt's alloys with Cr or Fe (CrPt₃, FePt, FePt₃ and Fe₃Pt) lay about as far below.", "r²SCAN can give a metal moments that are too large, or that the real one lacks, and can choose the wrong order."], "structure": {"cell": {"a": 4.494, "b": 6.364, "c": 13.476}, "sites": [["Mg", "2a", 0, 0, 0], ["Zr", "2d", 0.5, 0, 0.5], ["Zr", "4i", 0, 0, 0.3312], ["Zr", "4j", 0.5, 0, 0.1582], ["Co", "4h", 0, 0.2358, 0.5], ["Co", "8l", 0, 0.2567, 0.171]], "relaxed_in": "r²SCAN", "before_relaxation": {"source": "a calculated one from the Alexandria database", "space_group": "Immm", "cell": {"a": 4.489, "b": 6.345, "c": 13.436}, "sites": [["Mg", "2a", 0, 0, 0], ["Zr", "2d", 0.5, 0, 0.5], ["Zr", "4i", 0, 0, 0.3305], ["Zr", "4j", 0.5, 0, 0.157], ["Co", "4h", 0, 0.2338, 0.5], ["Co", "8l", 0, 0.2581, 0.1716]]}}, "values": {"formation_energy_eV_per_atom": -0.27, "energy_above_hull_meV_per_atom": 4, "cohesive_energy_eV_per_atom": 5.15, "band_gap_eV": 0.0, "states_at_fermi_level_per_eV_per_atom": 0.38, "unenhanced_sommerfeld_coefficient_mJ_per_K2_per_mol_of_atoms": 0.89, "density_g_per_cm3": 7.19, "volume_Å3_per_atom": 16.06, "magnetic_order": "ferromagnetic", "kind_of_order_is_decided_in_this_method": true, "net_moment_μB_per_formula_unit": 4.43, "dimensions_of_bonding": 3, "is_polar": false, "nearest_neighbours_Å": {"Zr–Co": 2.7, "Mg–Co": 2.81}, "neighbours": {"Mg": "8 Co (4 at 2.81 and 4 at 2.82 Å) and 6 Zr (4 at 3.10 and 2 at 3.18 Å)", "Zr1": "8 Co (4 at 2.70 and 4 at 2.78 Å), 2 Mg at 3.18 Å and 4 Zr at 3.20 Å", "Zr2": "8 Co (2 at 2.71 and 6 at 2.73 Å) and 6 Zr (2 at 3.19, 2 at 3.20 and 2 at 3.24 Å)", "Zr3": "8 Co (2 at 2.71, 2 at 2.77 and 4 at 2.78 Å), 2 Mg at 3.10 Å and 4 Zr (2 at 3.19 and 2 at 3.24 Å)", "Co1": "6 Zr (2 at 2.70, 2 at 2.71 and 2 at 2.73 Å), 2 Mg at 2.81 Å and 5 Co (1 at 3.00 and 4 at 3.22 Å)", "Co2": "7 Zr at 2.71 to 2.78 Å, 1 Mg at 2.82 Å and 6 Co (3 at 3.10, 2 at 3.22 and 1 at 3.27 Å)"}, "lowest_mixture_of_other_formulas": [{"formula": "ZrCo", "space_group": "Pm-3m", "share_of_atoms": 0.774, "formation_energy_eV_per_atom": -0.318, "structure_is_from": "the Materials Project"}, {"formula": "Zr6Co23", "space_group": "Fm-3m", "share_of_atoms": 0.142, "formation_energy_eV_per_atom": -0.195, "structure_is_from": "the Materials Project"}, {"formula": "Mg", "share_of_atoms": 0.083}], "energy_above_that_mixture_meV_per_atom": 4}, "run_times": {"relaxation_and_ground_state": ["The learned potential PET-OMat, first guess at the structure, which DFT may not use (12 atoms): 7 s on 4 vCPUs (Intel Xeon).", "r²SCAN single point, 2 runs (12 atoms): 9 s (240 k-points, light settings) and 14 s (48 k-points, spin-polarised) on 4 vCPUs (AMD EPYC).", "r²SCAN single point, 23 runs (spin-polarised): from 7 s (12 atoms, 240 k-points, light settings) to 50 s (24 atoms, 120 k-points, light settings) on 16 vCPUs, summing to 10 min.", "r²SCAN relaxation, 6 runs (spin-polarised): from 18 s (12 atoms, 192 k-points, 5 steps) to 65 s (24 atoms, 120 k-points, 5 steps) on 16 vCPUs (AMD EPYC), summing to 3.7 min.", "r²SCAN single point with band energies (12 atoms, 480 k-points, bands at 220 k-points, spin-polarised): 24 s on 16 vCPUs (AMD EPYC).", "Together these used 3.8 vCPU-hours."]}}